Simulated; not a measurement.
{"formula": "AlIrBr6", "space_group": "C2", "property": "refractive index and optical absorption", "method": {"name": "r²SCAN+rVV10 by independent particles, moved to HSE06's gap, without excitons, local fields, phonons or spin–orbit coupling", "program": "dft", "known_error": "In our tests on 54 crystals with direct gaps over 1.2 eV, it missed the refractive index measured below the gap by 3% on average, while Abbe numbers were about a quarter too high, and absorption near the edge was often only half the measured."}, "notes": ["Local fields would lower the index and the absorption most for light polarised perpendicular to its layers. In our tests on four layered semiconductors, that index less the one within the layers was 0.2 to 0.6 too high, so a large birefringence may be half the real one, and a small one many times too small or of the wrong sign. If p, d or f levels of Ir form a band edge, spin–orbit coupling mixes them, which can brighten a weak or forbidden transition, though not one that parity forbids.", "If this gap lies between the filled and the empty d levels of Ir, excitations within that shell can absorb light far below it.", "The onsets share the error of HSE06's gap. In our tests on nine compounds of Pd, Pt or Ir without moments, none an oxide, fluoride or chloride, HSE06 missed the measured gap by 0.3 eV on average, either way.", "Coordinates of k are in the reciprocal axes of the conventional cell.", "The remaining notes are on the crystal's structure and ground state.", "In our tests on compounds of Rh, Ir, Pd, Pt or Au with oxygen or a halogen, the gap in r²SCAN+rVV10 was typically 30 to 50% narrower than HSE06's, which may itself be too wide."], "structure": {"cell": {"a": 6.329, "b": 10.954, "c": 6.439, "beta": 108.27}, "sites": [["Al", "2a", 0, 0, 0], ["Ir", "2a", 0, 0.3335, 0], ["Br", "4c", 0.2211, 0.1674, 0.2335], ["Br", "4c", 0.2494, 0.3424, 0.7687], ["Br", "4c", 0.2482, 0.4908, 0.2311]], "relaxed_in": "r²SCAN+rVV10", "starting_structure": "a guess, made by putting other elements into another crystal's structure, and relaxing or resizing it with learned potentials"}, "values": {"refractive_index_at_long_wavelengths": 2.14, "electronic_permittivity": 4.56, "refractive_index_at_589_nm": 2.22, "refractive_index_at_589_nm_by_polarisation": {"nearly perpendicular to the ab plane": 2.14, "at 3° from a": 2.26, "along b": 2.26}, "birefringence_at_long_wavelengths": 0.103, "birefringence_at_589_nm": 0.129, "abbe_number": 17, "onset_of_direct_absorption_at_1_per_μm_eV": 3.41, "onset_above_band_gap_eV": 0.2, "onset_of_direct_absorption_at_10_per_μm_eV": 3.56, "direct_absorption_at_589_nm_per_μm": 0, "efficiency_of_an_ideal_solar_cell_0.5_μm_thick_by_direct_absorption_percent": 1.7}, "ground_state": {"method": "r²SCAN+rVV10", "program": "dft", "energy_above_hull_meV_per_atom": 0, "magnetic_order": "none"}, "notes_on_the_results": {"notes": ["Every transition is moved up by 1.05 eV, which makes the least direct gap 3.28 eV, as in HSE06. The band gap in HSE06 is 3.21 eV, and without phonons nothing is absorbed between the two.", "The transition across r²SCAN+rVV10's least direct gap, at the zone-boundary point k = (0.5, 0.5, 0), is weak: its Kane energy 2|p|²/m is 0.02 eV, as a mean over polarisations. The first transition at that point whose mean Kane energy is 1 eV or more lies 1.46 eV higher.", "The polarisations' onsets lie close together: their spread, from where one reaches 1 per μm to where all do, is 0.05 eV.", "Up to 10 eV, the mean ε₂, smoothed by 0.1 eV, has peaks of 2.5 at 3.7 eV, 4.5 at 4.9 eV, 5.3 at 5.6 eV and 3.9 at 7.1 eV."]}, "run_times": {"this_property": ["HSE06 single point with band energies (8 atoms, 45 k-points, bands at 9 k-points): 19 s on 16 vCPUs (Intel Xeon).", "r²SCAN+rVV10 single point with independent-particle optics (8 atoms, 84 k-points, 75 bands, k·p interpolation between the k-points): 94 s on 4 vCPUs (Intel Xeon).", "r²SCAN+rVV10 single point with independent-particle optics (8 atoms, 84 k-points, 1 k-point for the optics, 20 empty bands): 39 s on 4 vCPUs (Intel Xeon).", "Together these used 14 vCPU-minutes."]}}